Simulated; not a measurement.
{"formula": "LuBiO3", "space_group": "R3c", "property": "pair of antisites", "of": {"defect": "Bi and Lu on each other's sites", "charge": 0}, "method": {"name": "r²SCAN supercell, relaxed in a fixed cell", "program": "dft", "known_error": "It wasn't checked against measurement; in our tests larger cells changed it by up to 0.52 eV, and may change it by more where the two atoms aren't neighbours or leave their sites."}, "notes": ["Only the neutral defect was calculated, though in a crystal with a gap a charged one may cost less.", "The values leave out spin–orbit coupling.", "The remaining notes are on the crystal's structure and ground state.", "With spin–orbit coupling a gap in r²SCAN is usually too narrow, so it needn't be nearer the real one than the gap without."], "caution": "Some of these results are doubtful; see the notes after them.", "structure": {"cell": {"a": 5.955, "c": 14.895}, "sites": [["Lu", "6a", 0, 0, 0], ["Bi", "6a", 0, 0, 0.2121], ["O", "18b", 0.0369, 0.4258, 0.2755]], "relaxed_in": "r²SCAN", "starting_structure": "a calculated one from the Materials Project"}, "values": {"energy_to_exchange_two_nearby_atoms_eV": null}, "ground_state": {"method": "r²SCAN", "program": "dft", "energy_above_hull_meV_per_atom": 42, "magnetic_order": "none"}, "notes_on_the_results": {"notes": ["Its energy isn't settled. One Bi lies 6.0 Å away, about as far as the supercell reaches, yet its bond to one O, which is 4.8 Å from the defect, goes from 2.24 to 2.62 Å. So the distortion may be that of the defect and its copies together, and a lone one's may differ. In a supercell of 60 atoms that repeats every 10.4 Å, the calculation gave 0.83 eV for the exchange of Bi–Lu (3.50 Å). A lone swap's energy in this crystal may be very different, so nothing here counts as a value. A learned potential (PET-OMat) gave DFT its first guess.", "The remaining notes are on the crystal's structure and ground state.", "Another structure of this formula, one built by analogy in space group C2/c, lies 11 meV per atom below the crystal.", "Without spin–orbit coupling, a wide gap in r²SCAN of an oxide of Bi is typically within about 10% of the measured edge of absorption."]}, "run_times": {"this_property": ["The learned potential PET-OMat, relaxations of a supercell with an antisite pair (60 atoms, 2 defect positions): 37 s on 16 vCPUs (AMD EPYC).", "r²SCAN relaxation in a fixed cell, 3 runs (60 atoms, 8 k-points): from 18 s (6 steps) to 50 s (7 steps) on 16 vCPUs, summing to 93 s.", "r²SCAN single point, 6 runs (60 atoms): from 26 s to 2.1 min (both of those: 3×3×3 k-mesh) on 16 vCPUs, summing to 6.2 min.", "r²SCAN single point, 2 runs (10 atoms): 12 s (48 k-points) and 17 s (162 k-points) on 4 vCPUs.", "Together these used 2.3 vCPU-hours.", "Its runs, timed or not, include those on the perfect crystal."]}}